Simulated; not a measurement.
{"formula": "NaAgSn2Cl6", "space_group": "R3", "property": "effective masses", "method": {"name": "r²SCAN+rVV10 without spin–orbit coupling or phonons, as the bare bands' conductivity masses, averaged over each edge's carriers at 300 K", "program": "The DFT code and BoltzTraP2 26.3.1", "known_error": "We have no test on bands as narrow as its holes', whose masses depend strongly on the functional, and whose real carriers often hop as small polarons, while in our tests the electrons' masses of 12 semiconductors were 8% off HSE06's."}, "notes": ["A carrier's mass is the harmonic mean over directions.", "The distance to the next band is the least at one k-point, among the states within 0.1 eV of the edge.", "Spin–orbit coupling on its heavy atoms can change the masses markedly.", "Coordinates of k are in the reciprocal axes of the conventional cell.", "The remaining notes are on the crystal's structure and ground state.", "r²SCAN+rVV10 puts Cu's and Ag's filled d levels too high, so such a compound's gap is typically 1 to 2 eV too narrow, and can close."], "values": {"electron_mass_mₑ": 1.4, "electron_masses_by_direction_mₑ": {"in the ab plane": 1.3, "along c": 1.4}, "electron_density_of_states_mass_mₑ": 5.9, "effective_density_of_conduction_states_at_300_K_per_cm3": 3.6e+20, "conduction_bottom_at": "zone-boundary point k = (0, 0.5, 1)", "distance_to_the_next_conduction_band_eV": 0.17, "hole_mass_mₑ": 3.5, "hole_masses_by_direction_mₑ": {"in the ab plane": 3.1, "along c": 4.5}, "hole_density_of_states_mass_mₑ": 3.9, "effective_density_of_valence_states_at_300_K_per_cm3": 1.9e+20, "valence_top_at": "Γ", "distance_to_the_next_valence_band_eV": 0.1}, "structure": {"cell": {"a": 7.307, "c": 17.934}, "sites": [["Na", "3a", 0, 0, 0], ["Ag", "3a", 0, 0, 0.4897], ["Sn", "3a", 0, 0, 0.2029], ["Sn", "3a", 0, 0, 0.6977], ["Cl", "9b", 0.0391, 0.7414, 0.6058], ["Cl", "9b", 0.0378, 0.2963, 0.1082]], "relaxed_in": "r²SCAN+rVV10", "starting_structure": "a calculated one from the Alexandria database"}, "ground_state": {"method": "r²SCAN+rVV10", "program": "dft", "energy_above_hull_meV_per_atom": 39, "magnetic_order": "none"}, "run_times": {"this_property": ["r²SCAN+rVV10 single point with band energies, 3 runs (10 atoms, 50 k-points): from 12 s (bands at 14 k-points) to 19 s (bands at 1 k-point) on 4 vCPUs (Intel Xeon), summing to 49 s.", "r²SCAN+rVV10 single point with band energies, 4 runs (10 atoms, 50 k-points): from 22 s (bands at 263 k-points) to 41 s (bands at 291 k-points) on 16 vCPUs (Intel Xeon), summing to 2.3 min.", "BoltzTraP2, band interpolation and Boltzmann transport (10 atoms, 6 bands, 568 irreducible k-points): 18 s on 4 vCPUs (AMD EPYC).", "Together these used 41 vCPU-minutes."]}}